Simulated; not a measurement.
{"fragment": "SiH4", "formula": "SiH4", "covered_by": "I*, 8 in the cell, or 5.9 a nm²", "face": "Mo₃Si(110)", "about": "Part of a network of reactions for the thermal atomic layer deposition of Mo3Si on itself. The slab was cut from the crystal at rev-vdW-DF2's lattice (a = 4.891 Å), and is 6.7 Å thick, with its lowest 44% of atoms held and Si outermost. In rev-vdW-DF2 it had the lowest surface energy of 15 endings of 5 low-index faces that aren't polar, each in its smallest cell, at chemical potentials midway between those of the film's equilibria with its two neighbouring solids. In rev-vdW-DF2's tests of this slab with Cl, CO and an adatom, a finer k-mesh than the energies' moved an energy of adsorption by up to 0.008 eV (0.5%), a wider cell (where the site was the same) by 0.005 eV (0.3%), and more held layers by 0.05 eV (3.1%), where the percentages are of those energies' mean size.", "method": "Plane-wave PAW DFT in our DFT code. rev-vdW-DF2 made the structures and vibrations, from starts that learned potentials proposed, and r²SCAN+rVV10, optB88-vdW and RPBE are single points on those structures. optB88-vdW is close kin to rev-vdW-DF2, so their agreement shows little. RPBE has no dispersion, so it binds large fragments too weakly, to the slab and to each other. A star marks what is adsorbed. Energies are electronic, with no zero-point energy unless they say so. PET-MAD ran with D3 dispersion. The slab is Mo48Si24, with its lowest 32 atoms held, in a cell of 1.35 nm² by 27.5 Å, with a dipole correction. Its k-mesh is 2×2 shifted for structures and 3×3 shifted for energies, which are extrapolated from a Gaussian smearing of 0.2 eV. Each energy had a search for lower electronic states. rev-vdW-DF2's also tested for a magnet, and the other methods have spin only where it found one. In a bond or a structure the slab's atoms are marked (s) and the layer's (l), and z is from the slab's highest atom under the layer alone. Atoms count as bonded within 1.22 times the sum of their covalent radii plus 0.1 Å, and hollows of different stacking aren't told apart. Wavenumbers are with the slab held still, so by the reduced mass the stretch of a bond to one of its atoms is too low, by up to about half where that atom is much the lighter. The layer is held still too, so the stretch of a heavy atom's bond to one of its light atoms can be several times too low. The layer's copies are spectators, and whatever the equation names is added to them. Every structure has that same count, which stay whole on the slab but are arranged anew, and its energy is taken against the layer alone, as its own search arranged it, which needn't be the lowest way. What is added can squeeze the spectators into the rest of a small cell, which can cost more than on a wide face at this coverage. Only a metal atom that is added, bare or in a complex, may bond to spectators, and not if one of its ligands is their like. Any other bond to one counts as another species, and so as another step. Whether such a layer would form, or last at a process's temperature, isn't tested here.", "the_layer_alone_in_rev-vdW-DF2": {"copies_by_their_bonds": {"I to 1 Mo and 1 Si": 8}}, "known_errors": ["Against 9 binding energies of H, O and small molecules on Ru, Rh and Ir, derived from measurements, the mean absolute error was 0.33 eV (29% of the mean size) in rev-vdW-DF2, 0.49 (43%) in r²SCAN+rVV10, 0.33 (29%) in optB88-vdW and 0.29 (25%) in RPBE. In rev-vdW-DF2, all of them were too strong. RPBE's error is mostly that of NH₃ and two alkanes, which it binds too weakly or not at all. In rev-vdW-DF2, 7 differences between them of over 0.2 eV (0.61 on average) were 25% off, and 100% had the right sign. So rev-vdW-DF2 missed our pass mark (0.2 eV and 25%, with differences under 50% off and 85% right in sign). Trends between faces are barely tested. No measured case had a halogen, a precursor or a large ligand, or was on Mo or a compound.", "That check is of clean faces. Among spectators only two values were checked, water's binding among O on Ru and CO's barrier to burning among O on Rh (with 0.44 of a layer, against the measured 0.5), and the mean absolute error was 0.18 eV (20% of the mean size) in rev-vdW-DF2, 0.33 (37%) in r²SCAN+rVV10, 0.18 (21%) in optB88-vdW and 0.27 (30%) in RPBE. These are too few for a pass.", "A lower arrangement may exist. A fragment that is no step's reactant has seldom had such a start.", "Of 161 random states and tops on covered faces, a search twice as long from another seed found one lower by over 0.1 eV for 29 (18%), by 1.12 eV at most, and only a higher one for 25. It found one for 1 of the 2 that had none.", "In 14 random cases with no spin in the narrower cells, VASP's r²SCAN+rVV10 gave the saddles' heights over their two ends within 0.008 eV of this program's on average (1.0% of their mean size), and 0.04 eV at worst."], "search": "The learned potential PET-MAD relaxed 56 starts, and then 32 changes to the lowest. The starts brought the free molecule down onto the layer or into a hole in it, or took its poses from the clean face, so a lower form may lie behind a barrier. Another learned potential relaxed the lowest again. DFT relaxed 5 of the proposed structures.", "reaction": "SiH4(g) → SiH4*", "its_energy_eV": {"covered": {"rev-vdW-DF2": -0.16, "r²SCAN+rVV10": -0.17, "optB88-vdW": -0.22, "RPBE": 0.08, "range": "0.30 eV, 190% of their mean size (0.06 eV without RPBE)", "signs": "differ, but only by RPBE's"}, "clean": {"rev-vdW-DF2": -1.39, "r²SCAN+rVV10": -1.52, "optB88-vdW": -1.25, "RPBE": -0.84}}, "rise_from_the_clean_face_eV": {"rev-vdW-DF2": 1.24, "r²SCAN+rVV10": 1.35, "optB88-vdW": 1.04, "RPBE": 0.91, "range": "0.44 eV, 39% of their mean size (0.31 eV without RPBE)", "signs": "agree"}, "entrance": {"about": "A rough estimate of what it costs to get through the layer. PET-MAD pressed the molecule through the layer onto the slab and lifted it off in several ways, and DFT relaxed only the highest point of the lowest one or two, with the height of its centre held and springs that keep its bonds from stretching far, which can raise it. A point whose layer then moved by over 0.8 Å is passed over, so the easiest way in may be lower. It lay 1.8 Å from the slab. That is no saddle, it includes any rearranging of the layer, and the factor has no entropy. The layer moved by up to 0.8 Å in that relaxation, so a point further in may lie higher.", "above_the_free_molecule_eV": {"rev-vdW-DF2": 1.03, "r²SCAN+rVV10": 1.13, "optB88-vdW": 1.06, "RPBE": 1.93, "range": "0.90 eV, 70% of their mean size (0.10 eV without RPBE)", "signs": "agree"}, "°C": [200, 300, 400], "log10_Boltzmann_factor": {"rev-vdW-DF2": [-11.0, -9.1, -7.7], "r²SCAN+rVV10": [-12.1, -10.0, -8.5], "optB88-vdW": [-11.3, -9.3, -7.9], "RPBE": [-20.6, -17.0, -14.5], "range": [9.6, 7.9, 6.8], "range_without_RPBE": [1.1, 0.9, 0.8]}}, "in_rev-vdW-DF2": {"bonded": "it lies clear of the slab", "bonded_on_the_clean_face": "Si to 2 Mo and 2 Si; H to 1 Mo (×2)", "bonds_to_the_slab_Å": "none, and the nearest contact is 4.87 Å", "own_bonds_Å": {"Si1–H2": 1.49, "Si1–H3": 1.49, "Si1–H4": 1.49, "Si1–H5": 1.49}, "bader_charge_e": -0.01, "bader_charges_e": {"Si1": 2.62, "H2": -0.66, "H3": -0.66, "H4": -0.66, "H5": -0.66}, "work_function_eV": {"the_layer_alone": 4.83, "with_it": 4.81}, "wavenumbers_cm-1": "38 46 62 99 107 110 886 886 888 947 948 2164 2173 2174 2180", "to_the_nearest_spectators_Å": ["H5–I(l) 4.03", "Si1–I(l) 4.25", "Si1–I(l) 4.29"], "structure_Å": "Si1 0.00 0.00 5.52; H2 0.16 0.23 6.99; H3 -1.45 0.02 5.18; H4 0.58 -1.32 5.16; H5 0.70 1.08 4.77; I(l) 2.53 3.52 2.15; I(l) -1.46 -2.11 2.14; I(l) -1.39 2.25 2.14"}, "notes": ["SiH4* is bound differently on the clean face (Si to 2 Mo and 2 Si; H to 1 Mo (×2)), so the two faces' values are of unlike states."], "run_times": ["a search for a fragment's layers with the learned potential PET-MAD (84 atoms): 1,198 s on 16 vCPUs (AMD EPYC).", "anneals by molecular dynamics, and relaxations with a learned potential, and not DFT (80 atoms): 90 s on one shared H100.", "relaxations with a learned potential, and not DFT, 2 runs (80 to 85 atoms): 1 to 2 s each on one shared H100.", "rev-vdW-DF2 relaxation of a slab in our DFT code, 8 runs (80 to 85 atoms): 91 to 546 s each on 16 vCPUs (AMD EPYC, Intel Xeon).", "rev-vdW-DF2 single point on a slab in our DFT code, with a search for lower electronic states, 6 runs (80 to 85 atoms): 39 to 639 s each on 16 vCPUs (AMD EPYC, Intel Xeon).", "a search for a fragment's poses with the learned potential PET-MAD (77 atoms): 244 s on 16 vCPUs (AMD EPYC).", "a search for a fragment's poses among spectators with the learned potential PET-MAD (85 atoms): 519 s on 16 vCPUs (AMD EPYC).", "r²SCAN+rVV10 single point on a slab in our DFT code, with a search for lower electronic states, 4 runs (80 to 85 atoms): 164 to 316 s each on 16 vCPUs (AMD EPYC, Intel Xeon).", "optB88-vdW single point on a slab in our DFT code, with a search for lower electronic states, 4 runs (80 to 85 atoms): 54 to 114 s each on 16 vCPUs (AMD EPYC, Intel Xeon).", "RPBE single point on a slab in our DFT code, with a search for lower electronic states, 4 runs (80 to 85 atoms): 48 to 64 s each on 16 vCPUs (AMD EPYC, Intel Xeon).", "rev-vdW-DF2 force constants of an adsorbate by finite differences in our DFT code (85 atoms): 773 s on 16 vCPUs (Intel Xeon).", "rev-vdW-DF2 relaxation with a molecule's height held in our DFT code, with the learned potential PET-MAD choosing the steps, 2 runs (85 atoms): 160 to 285 s each on 16 vCPUs (AMD EPYC, Intel Xeon)."]}